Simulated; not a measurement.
{"formula": "CrF3", "space_group": "Fd-3m", "property": "orbital make-up of the electronic states", "method": {"name": "r²SCAN+U (U = 1 eV on Cr), with Löwdin's projections of the states", "program": "our DFT code", "known_error": "In our tests on eleven compounds of Cr to Ni, VASP's U, which acts on other orbitals than our DFT code's, gave the d states 1 to 9 points more of the valence edge, in one made the lowest empty state another band's, and moved the d states' centre up by up to 0.4 eV and the anion's p down by up to 0.6 in the five where those were compared, while another choice of orbitals often changes a share by 10 to 60% of itself."}, "notes": ["Our DFT code projects the states on free atoms' orbitals, made orthogonal by Löwdin's method, and our own script averages over energy, so counts and shares are approximate.", "A shell's centre is the mean energy of the middle 80% of its filled states, over all its element's atoms, and its marks are the means around their 10% and 90% points. Its count includes its share of the bonds, so a formally empty shell has one too.", "What a shell has below the lowest energy that is counted, as in the 2s bands of N, O and F, is left out, so its count can be short.", "Energies are from the valence-band top, and states are counted down to −12 eV. A shell may have gaps between its marks, so its centre is a mean and needn't be a level. Weight in a distant band can pull a mark far out, and the centre too.", "The U lowers the filled states of the shell that it acts on and raises the empty ones, so these figures depend on its size.", "The shares of the highest filled and the lowest empty state are means over any states that are degenerate with them. Those within 0.3 eV can differ, since a flatter band nearby can outweigh that state.", "The rest of the states lies in shells that aren't named, such as most elements' outer s, or in no orbital, as between the atoms. Most metals' empty p shells aren't projected on, so their neighbours' counts and shares take in part of that weight.", "The remaining notes are on the crystal's structure and ground state.", "In our tests on five chlorides and bromides, the gap in r²SCAN with a U was up to 1.5 eV too narrow. We have tested no fluoride, whose gap may be several eV too narrow.", "r²SCAN+U can choose the wrong magnetic order, or give one to a crystal that really has none."], "caution": "The crystal's structure or ground state is in some doubt; see the notes after the results.", "structure": {"origin_choice": 2, "cell": {"a": 10.174}, "sites": [["Cr", "16c", 0, 0, 0], ["F", "48f", 0.3131, 0.125, 0.125]], "relaxed_in": "r²SCAN+U (U = 1 eV on Cr)", "starting_structure": "a calculated one from the Open Quantum Materials Database"}, "values": {"filled_shells": {"Cr 3d": {"electrons_per_atom": 3.8, "centre_eV": -2.18, "lower_mark_eV": -5.4, "upper_mark_eV": -0.1}, "F 2p": {"electrons_per_atom": 5.6, "centre_eV": -3.85, "lower_mark_eV": -5.6, "upper_mark_eV": -2.2}}, "shares_within_0.3_eV_of_the_valence_band_top_percent": {"Cr 3d": 66, "F 2p": 29, "the rest": 4}, "shares_within_0.3_eV_of_the_conduction_band_bottom_percent": {"Cr 3d": 80, "F 2p": 11, "the rest": 9}, "shares_of_the_highest_filled_state_percent": {"Cr 3d": 65, "F 2p": 31, "the rest": 4}, "shares_of_the_lowest_empty_state_percent": {"Cr 3d": 80, "F 2p": 10, "the rest": 10}}, "ground_state": {"method": "r²SCAN+U", "program": "our DFT code", "energy_above_hull_meV_per_atom": 19, "magnetic_order": "antiferromagnetic"}, "notes_on_the_results": {"notes": ["The remaining notes are on the crystal's structure and ground state.", "The crystal lies 19 meV per atom above another structure of this formula, a measured one (COD 2102652) in space group R-3c.", "In rougher runs, whose k-points may differ, another magnetic order lies only 1.4 meV per Cr above the one that is given, and has a gap in r²SCAN+U that is about 0.5 eV narrower.", "In its magnetic order, a distortion shifts atoms by up to 0.02 Å, which is averaged out in the structure that is given."]}, "run_times": {"this_property": ["Our DFT code, r²SCAN+U single point with density of states (32 atoms, 48 k-points, 384-point k-mesh for the density of states, spin-polarised): 4.3 min on 16 vCPUs (AMD EPYC)."]}}